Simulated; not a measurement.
{"material": "amorphous La₀.₇Ca₀.₃O₁.₃₅ on 4H-SiC", "family": "amorphous insulators on GaN and silicon carbide", "design": {"channel": "4H-SiC", "host": "La", "guest": "Ca", "share": 0.3, "nitrogen": 0}, "what": "one cell of amorphous La₀.₇Ca₀.₃O₁.₃₅", "formula": "Ca12La28O54", "method": "Quenched from the melt with the learned potential PET-MAD, which also gave the vibrations, and relaxed with its cell in r²SCAN (our DFT code). The gap with vibrations is from one snapshot, so its difference from the gap at rest is noisy. A gap is at Γ. It passes over one filled level for every 20 anions, and up to as many empty ones that are spread over fewer than ten atoms. The optical permittivity is from r²SCAN in VASP.", "check_against_measurements": {"summary": "Barriers for holes were compared with 18 photoemission values from three groups, mostly of simple oxides on GaN. A change of insulator within one group's values was 0.63 eV off, against 1.03 eV for predicting no change, but among the metal oxides alone it was hardly better than predicting no change. Barriers for electrons failed the same check (1.6 eV off, no better than no change), and oxynitrides, the interface's own dipole and the other properties are unchecked.", "properties": {"barrier for holes": {"bar": "missed, with an error in a change of 0.63 eV, where 0.5 was allowed and predicting no change gives 1.03", "least_change_taken_as_resolved": "0.65 eV"}}, "failed": {"barrier for electrons": "an error in a change of 1.63 eV, against a bar of 0.50 and 1.60 for predicting no change"}}, "known_limit": "Against 12 measured cases on GaN and SiC, ten of this method's conduction edges were within about 0.8 eV, as often high as low. MgO's was about 3 eV too low, and that of an oxide of Al and Ti 1.5 eV too high. So a change in the barrier for electrons between insulators was no better than predicting none.", "caveats": ["By our own rule, a cell is partly crystallised if its cations' strongest Bragg peak is over half a perfect crystal's. Glassy ones have 0.15 to 0.4 of it, and some lie between.", "The hybrid's gaps of these glasses can miss those of real films by about 2 eV either way. Silica's is 9.9 eV against a measured 8.9 (Afanas'ev and Stesmans, 2000), and MgO's barriers on GaN are 2.3 eV for holes and 0.1 for electrons, against a measured 1.2 and 2.8 (Supardan and colleagues, 2019)."], "quench_ps": 15.0, "partly_crystallised": false, "density_g_cm3": 5.226, "optical_permittivity_zz": 3.899, "gap_ev": {"r2scan": 3.482, "hse06": 4.46, "dielectric_dependent_pbe0": 5.249, "dielectric_dependent_pbe0_with_vibrations": 4.941}, "cations": {"Ca": {"anions_around": 5.083, "median_bond_angstrom": 2.33}, "La": {"anions_around": 6.036, "median_bond_angstrom": 2.453}}, "largest_force_left_ev_angstrom": 0.037, "structure_from_learned_potential": {"lattice_angstrom": [[11.832, 0.0, 0.0], [0.0, 11.832, 0.0], [0.0, 0.0, 11.832]], "sites_fractional": [["Ca", 0.174, 0.6544, 0.5313], ["La", 0.2271, 0.3668, 0.3203], ["La", 0.4883, 0.1976, 0.1023], ["Ca", 0.234, 0.1682, 0.0198], ["La", 0.0016, 0.9222, 0.0495], ["Ca", 0.9589, 0.6505, 0.8471], ["La", 0.2412, 0.6766, 0.2384], ["La", 0.9744, 0.5504, 0.3058], ["O", 0.5845, 0.2091, 0.2807], ["Ca", 0.3485, 0.3357, 0.6687], ["O", 0.3538, 0.5225, 0.2893], ["O", 0.6945, 0.0388, 0.7594], ["La", 0.4576, 0.5148, 0.4536], ["La", 0.2399, 0.981, 0.2533], ["O", 0.3074, 0.2866, 0.148], ["O", 0.6613, 0.1942, 0.9898], ["O", 0.1467, 0.2939, 0.6671], ["La", 0.4145, 0.704, 0.6904], ["O", 0.8546, 0.2816, 0.6737], ["La", 0.1659, 0.4683, 0.7839], ["La", 0.795, 0.1132, 0.5828], ["O", 0.5921, 0.7019, 0.063], ["Ca", 0.6248, 0.5069, 0.6518], ["O", 0.5868, 0.6567, 0.7889], ["O", 0.0969, 0.7338, 0.3751], ["La", 0.2212, 0.7322, 0.9328], ["La", 0.9847, 0.9162, 0.734], ["O", 0.1689, 0.8241, 0.1151], ["La", 0.6846, 0.841, 0.6545], ["La", 0.7333, 0.7916, 0.1666], ["O", 0.9851, 0.091, 0.6353], ["Ca", 0.7198, 0.6569, 0.4104], ["O", 0.8647, 0.7108, 0.2934], ["La", 0.0036, 0.2091, 0.8155], ["O", 0.1242, 0.4924, 0.1861], ["O", 0.0781, 0.0194, 0.3808], ["La", 0.9524, 0.8672, 0.3883], ["La", 0.7166, 0.361, 0.3562], ["O", 0.0523, 0.8149, 0.8874], ["La", 0.4686, 0.8597, 0.4345], ["O", 0.6209, 0.9664, 0.1102], ["O", 0.6447, 0.8358, 0.3405], ["O", 0.5995, 0.3608, 0.5122], ["O", 0.3551, 0.6963, 0.4903], ["O", 0.876, 0.9734, 0.2316], ["O", 0.1113, 0.4977, 0.4468], ["O", 0.1082, 0.5626, 0.9409], ["O", 0.6034, 0.6767, 0.5519], ["O", 0.1273, 0.3123, 0.9422], ["O", 0.1018, 0.0824, 0.1319], ["La", 0.987, 0.379, 0.5513], ["Ca", 0.5023, 0.5653, 0.1705], ["O", 0.4778, 0.8831, 0.6372], ["O", 0.4409, 0.1733, 0.6618], ["La", 0.4938, 0.517, 0.9009], ["O", 0.8294, 0.7726, 0.7636], ["O", 0.5438, 0.4129, 0.0628], ["O", 0.8449, 0.4904, 0.4451], ["La", 0.738, 0.3711, 0.0417], ["La", 0.9772, 0.1609, 0.2707], ["O", 0.1883, 0.9942, 0.7023], ["O", 0.9451, 0.0357, 0.8904], ["O", 0.818, 0.1784, 0.3915], ["Ca", 0.8259, 0.4254, 0.7942], ["O", 0.3784, 0.8231, 0.2521], ["O", 0.0786, 0.2562, 0.4069], ["O", 0.8492, 0.9061, 0.5553], ["O", 0.3618, 0.0395, 0.1181], ["O", 0.3407, 0.4153, 0.8628], ["O", 0.8297, 0.5464, 0.9507], ["O", 0.8839, 0.3109, 0.9281], ["O", 0.9817, 0.504, 0.7141], ["O", 0.4247, 0.1399, 0.9062], ["Ca", 0.0004, 0.4303, 0.0349], ["La", 0.5843, 0.2053, 0.8055], ["O", 0.2182, 0.6579, 0.7271], ["O", 0.6354, 0.3994, 0.8163], ["O", 0.6205, 0.0385, 0.4808], ["La", 0.4567, 0.8662, 0.0678], ["O", 0.3493, 0.3365, 0.4721], ["La", 0.1581, 0.1138, 0.5426], ["Ca", 0.2585, 0.4424, 0.0446], ["La", 0.4804, 0.1825, 0.4665], ["Ca", 0.7211, 0.7016, 0.912], ["O", 0.8208, 0.8462, 0.0074], ["O", 0.872, 0.3807, 0.1962], ["O", 0.3413, 0.0346, 0.4235], ["O", 0.614, 0.5319, 0.32], ["Ca", 0.7487, 0.0204, 0.951], ["O", 0.4369, 0.5057, 0.6583], ["O", 0.382, 0.8391, 0.8778], ["La", 0.3723, 0.0032, 0.76], ["La", 0.6898, 0.0384, 0.2978], ["O", 0.3448, 0.6204, 0.0548]]}, "structure_after_r2scan": {"lattice_angstrom": [[12.074, -0.078, 0.049], [-0.078, 11.595, -0.25], [0.049, -0.25, 11.885]], "sites_fractional": [["Ca", 0.1745, 0.6597, 0.5354], ["La", 0.2281, 0.3672, 0.3224], ["La", 0.4901, 0.2005, 0.1002], ["Ca", 0.2344, 0.1649, 0.0211], ["La", 0.0001, 0.9243, 0.0508], ["Ca", 0.9572, 0.6498, 0.8587], ["La", 0.2406, 0.6779, 0.2422], ["La", 0.9764, 0.5476, 0.3114], ["O", 0.5853, 0.2058, 0.2804], ["Ca", 0.3501, 0.3428, 0.6696], ["O", 0.3542, 0.5249, 0.2897], ["O", 0.6982, 0.0346, 0.7588], ["La", 0.461, 0.5185, 0.4519], ["La", 0.2426, 0.9851, 0.2512], ["O", 0.3095, 0.2881, 0.1469], ["O", 0.6635, 0.1972, 0.9888], ["O", 0.144, 0.2926, 0.665], ["La", 0.4114, 0.7058, 0.6935], ["O", 0.8545, 0.2765, 0.6715], ["La", 0.1619, 0.467, 0.7881], ["La", 0.7948, 0.1049, 0.5809], ["O", 0.5918, 0.6911, 0.0543], ["Ca", 0.6259, 0.5094, 0.6495], ["O", 0.5895, 0.6696, 0.7827], ["O", 0.0923, 0.7313, 0.3811], ["La", 0.2199, 0.7337, 0.9379], ["La", 0.9833, 0.9089, 0.7348], ["O", 0.1625, 0.8251, 0.1217], ["La", 0.6814, 0.8349, 0.6611], ["La", 0.7359, 0.7815, 0.1598], ["O", 0.9833, 0.0795, 0.6309], ["Ca", 0.7198, 0.6622, 0.4064], ["O", 0.8642, 0.7063, 0.287], ["La", 0.0027, 0.2073, 0.8118], ["O", 0.1271, 0.488, 0.1903], ["O", 0.0796, 0.0172, 0.3765], ["La", 0.9526, 0.8663, 0.3861], ["La", 0.7187, 0.3596, 0.3565], ["O", 0.056, 0.8164, 0.8882], ["La", 0.4688, 0.8621, 0.4372], ["O", 0.6239, 0.9612, 0.1048], ["O", 0.6382, 0.8291, 0.3273], ["O", 0.5992, 0.3643, 0.5079], ["O", 0.3528, 0.6991, 0.4949], ["O", 0.8761, 0.9716, 0.2297], ["O", 0.1104, 0.4988, 0.4514], ["O", 0.1034, 0.5634, 0.9488], ["O", 0.599, 0.6774, 0.5441], ["O", 0.131, 0.3073, 0.9411], ["O", 0.1026, 0.0874, 0.1336], ["La", 0.9859, 0.3796, 0.552], ["Ca", 0.5013, 0.5656, 0.1736], ["O", 0.477, 0.8867, 0.6412], ["O", 0.4412, 0.1785, 0.6644], ["La", 0.499, 0.5256, 0.9029], ["O", 0.8333, 0.7659, 0.7615], ["O", 0.5427, 0.4134, 0.0579], ["O", 0.8467, 0.4908, 0.4485], ["La", 0.7399, 0.3804, 0.0436], ["La", 0.9765, 0.1599, 0.274], ["O", 0.1878, 0.9976, 0.702], ["O", 0.9448, 0.0347, 0.8892], ["O", 0.8171, 0.1764, 0.3936], ["Ca", 0.824, 0.4224, 0.7944], ["O", 0.3767, 0.8271, 0.2545], ["O", 0.0798, 0.2566, 0.4081], ["O", 0.8375, 0.8942, 0.5484], ["O", 0.3634, 0.0369, 0.1131], ["O", 0.3393, 0.4339, 0.8624], ["O", 0.8207, 0.5495, 0.9538], ["O", 0.8856, 0.314, 0.9272], ["O", 0.9808, 0.4996, 0.7227], ["O", 0.4291, 0.1448, 0.9068], ["Ca", 0.0072, 0.4211, 0.0406], ["La", 0.5858, 0.2047, 0.8062], ["O", 0.2187, 0.6551, 0.7298], ["O", 0.6359, 0.4041, 0.8119], ["O", 0.6135, 0.0373, 0.4747], ["La", 0.4596, 0.8599, 0.0688], ["O", 0.3495, 0.3398, 0.4719], ["La", 0.1586, 0.112, 0.5428], ["Ca", 0.2632, 0.443, 0.0452], ["La", 0.4814, 0.186, 0.4675], ["Ca", 0.722, 0.7033, 0.9062], ["O", 0.8234, 0.8446, 0.0048], ["O", 0.8731, 0.3786, 0.1974], ["O", 0.3392, 0.0382, 0.426], ["O", 0.6173, 0.5293, 0.3141], ["Ca", 0.7509, 0.0219, 0.95], ["O", 0.4435, 0.5085, 0.6556], ["O", 0.3789, 0.8395, 0.8785], ["La", 0.3679, 0.0074, 0.7606], ["La", 0.6877, 0.0345, 0.2937], ["O", 0.3453, 0.6291, 0.0607]]}, "run_times": ["r²SCAN and HSE06 on the channel's crystal in our DFT code (8 atoms): 8 s on 16 vCPUs (Intel Xeon).", "melt, quench and vibrations of the glass with PET-MAD, 6 runs (94 atoms): 1,163 to 2,725 s each on 4 vCPUs (AMD EPYC, Intel Xeon).", "r²SCAN relaxation of the glass in our DFT code, 6 runs (94 atoms): 136 to 873 s each on 16 vCPUs (AMD EPYC, Intel Xeon).", "levels of the glass in our DFT code, once with HSE06 and twice with dielectric-dependent PBE0, 6 runs (94 atoms): 455 to 808 s each on 16 vCPUs (AMD EPYC, Intel Xeon).", "melt and quench of the insulator on the channel with PET-MAD, 10 runs (267 atoms): 797 to 1,412 s each on 16 vCPUs (AMD EPYC, Intel Xeon).", "r²SCAN relaxation of the stack in our DFT code, 10 runs (363 atoms): 233 to 572 s each on 16 vCPUs (AMD EPYC, Intel Xeon)."]}